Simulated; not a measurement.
{"material": "LaSc₀.₅In₀.₅O₃/BaSnO₃ on Ba₀.₅Pb₀.₅ZrO₃(001)", "family": "junctions of perovskite oxides", "design": {"substrate": "Ba0.5Pb0.5ZrO3", "face": "001", "first": "LaSc0.5In0.5O3", "second": "BaSnO3"}, "junction": "LaSc₀.₅In₀.₅O₃/BaSnO₃ on Ba₀.₅Pb₀.₅ZrO₃(001)", "structure": "perovskite", "substrate": "Ba₀.₅Pb₀.₅ZrO₃", "face": "(001)", "method": {"program": "dft", "version": "0.2.0 for most permittivities and relaxations of superlattices", "settings": "PAW at 520 eV. Each layer is relaxed in r²SCAN as a strained bulk crystal. Its band edges are those of a dielectric-dependent hybrid, which is PBE0 with its share of exact exchange set once to the inverse of the layer's electronic permittivity in r²SCAN. r²SCAN adds the shifts from a finer k-mesh and from spin–orbit coupling. The potentials at the atoms of an r²SCAN superlattice line up the two layers, whose middles are held while the interfaces relax, and the barriers are the mean of its two interfaces'."}, "check_against_measurements": {"summary": "The barrier for holes was compared with five measured junctions (Schafranek et al., 2011; Treske et al., 2015; Baniecki et al., 2017; Kim et al., 2019; Hoffmann et al., 2026), which are too few for a verdict. Two of the five are photoemission values that their authors think 0.3 and 0.4 eV too small, and two more junctions were left out since laboratories disagree. Its mean error was 0.58 eV in a value, more than the measured values' mean size of 0.34 eV, and 0.43 eV in a change between two junctions, which beats predicting no change (0.73 eV) only through one of the five. Two barriers calculated as 1.1 eV were measured as 0.16 and 0.30 eV, and one calculated as −0.54 eV as 0.15 eV. HSE06, which hadn't been chosen beforehand, did better on the same five, with 0.37 eV in a value and 0.16 eV in a change. The barrier for electrons did worse than predicting no change, with a mean error of 1.2 eV on six junctions, whose values were derived from valence offsets and gaps, or from tunnelling fits that their authors call underestimates (Kim et al., 2017 and 2019; Cho et al., 2021). Alloys and the gaps are unchecked.", "properties": {"barrier for holes": {"bar": "missed, with too few cases, an error in a change of 0.43 eV, against a bar of 0.35 and 0.73 for predicting no change, and an error in a value of 0.58 eV, against a bar of 0.17", "least_change_taken_as_resolved": "0.75 eV"}}, "failed": {"barrier for electrons": "an error in a change of 0.83 eV, against a bar of 0.13 and 0.27 for predicting no change"}}, "warnings": "An alloy is one small ordered cell, the interfaces are undoped, and the atoms don't vibrate. Whether a layer could be grown, or would relax its strain, separate or take another structure, is untested. Each bulk layer keeps a centre of inversion, so a ferroelectric is calculated unpolarised. The superlattice's free planes can polarise. In five junctions with a titanate, barring their moves in the plane changed the r²SCAN line-up by up to 0.05 eV. Relaxed in the DFT code's r²SCAN, eleven alloys' lattice constants lay from 0.1% below to 0.8% above the interpolated ones, so an alloy's strains can be out by that much. Two B cations in equal amounts are in rock-salt order, whose gap may be far from a random alloy's. The layers share an AO plane at one interface and a BO₂ plane at the other, and the barriers are the mean of the two. Those planes leave no charge even where the cations' valences differ, so any electron gas is left out.", "definitions": "The barrier for electrons is the second layer's conduction edge less the first's, and that for holes is the first's valence edge less the second's. Of the four methods, the last is the result, and the only one that the check against measurements speaks of. The substrate only sets the lattice in the plane. Strain is positive under tension, against a lattice that in an alloy is interpolated linearly between calculated ones.", "barriers_from_the_first_layer_into_the_second_eV": {"r²SCAN": {"electrons": -3.548, "holes": 0.29}, "HSE06": {"electrons": -3.801, "holes": 0.421}, "dielectric-dependent hybrid": {"electrons": -3.799, "holes": 0.445}, "that hybrid with spin–orbit coupling": {"electrons": -3.797, "holes": 0.446}}, "calculated_alignment": "staggered (type II)", "layers": [{"material": "LaSc₀.₅In₀.₅O₃", "is_an_ordered_model_of_an_alloy": true, "strains_along_the_cell_vectors_in_the_plane_percent": [1.9, 1.9], "principal_strains_in_the_plane_percent": [1.9, 1.9], "strain_along_the_growth_percent": -1.72, "mean_bonds_A": {"In–O": 2.187, "Sc–O": 2.121}, "mean_B_O_B_angles_degrees": {"in the plane": 147.7, "across the plane": 142.6}, "electronic_permittivity_r2scan": 4.53, "share_of_exact_exchange": 0.221, "orbitals_of_the_edges_r2scan": {"valence": {"O 2p": 0.951, "In 4d": 0.013, "La 5p": 0.024, "La 5d": 0.006}, "conduction": {"O 2s": 0.031, "O 2p": 0.042, "In 5p": 0.042, "Sc 3d": 0.345, "La 6s": 0.005, "La 5d": 0.301, "La 4f": 0.233}}, "gap_eV": {"r²SCAN": 4.655, "HSE06": 5.718, "dielectric-dependent hybrid": 6.175, "that hybrid with spin–orbit coupling": 6.175}, "structure_before_relaxing_A": {"symbols": ["O", "O", "O", "O", "O", "O", "O", "O", "O", "O", "O", "O", "In", "Sc", "Sc", "In", "La", "La", "La", "La"], "cell": [[5.896, 0.0, 0.0], [0.0, 5.896, 0.0], [0.0, 0.0, 8.090066]], "positions": [[1.3266, 1.6214, -0.202267], [4.2746, 1.3266, 0.202267], [1.6214, 4.5694, -0.202267], [4.5694, 4.2746, 0.202267], [0.294777, 0.0, 2.022516], [2.653223, 2.948, 2.022516], [1.3266, 1.6214, 4.2473], [4.2746, 1.3266, 3.842765], [1.6214, 4.5694, 4.2473], [4.5694, 4.2746, 3.842765], [-0.294777, 0.0, 6.067549], [3.242777, 2.948, 6.067549], [0.0, 0.0, 0.0], [2.948, 2.948, 0.0], [0.0, 0.0, 4.045033], [2.948, 2.948, 4.045033], [2.948, 0.0, 2.022516], [0.0, 2.948, 2.022516], [2.948, 0.0, 6.067549], [0.0, 2.948, 6.067549]]}, "structure_after_relaxing_A": {"symbols": ["O", "O", "O", "O", "O", "O", "O", "O", "O", "O", "O", "O", "In", "Sc", "Sc", "In", "La", "La", "La", "La"], "cell": [[5.896, 0.0, 0.0], [0.0, 5.896, 0.0], [0.006558, 0.0, 8.040945]], "positions": [[1.223414, 1.791771, 7.606275], [4.108214, 1.207599, 0.453684], [1.794344, 4.688401, 7.587261], [4.679144, 4.104229, 0.43467], [0.637795, 0.240722, 2.037495], [2.313484, 3.188722, 1.982977], [1.163493, 1.740401, 4.474156], [4.168135, 1.156229, 3.585802], [1.734423, 4.739771, 4.455142], [4.739065, 4.155599, 3.566788], [5.264763, -0.240722, 6.00345], [3.589074, 2.707278, 6.057967], [-0.0, 0.0, -0.0], [2.948, 2.948, -0.0], [0.003279, 0.0, 4.020472], [2.951279, 2.948, 4.020472], [3.005217, -0.26927, 2.015352], [-0.053938, 2.67873, 2.00512], [2.897341, 0.26927, 6.025592], [0.060496, 3.21727, 6.035825]]}}, {"material": "BaSnO₃", "is_an_ordered_model_of_an_alloy": false, "strains_along_the_cell_vectors_in_the_plane_percent": [0.92, 0.92], "principal_strains_in_the_plane_percent": [0.92, 0.92], "strain_along_the_growth_percent": -0.55, "mean_bonds_A": {"Sn–O": 2.074}, "mean_B_O_B_angles_degrees": {"in the plane": 180.0, "across the plane": 180.0}, "electronic_permittivity_r2scan": 4.4, "share_of_exact_exchange": 0.227, "orbitals_of_the_edges_r2scan": {"valence": {"O 2p": 1.0}, "conduction": {"O 2s": 0.261, "Sn 5s": 0.687, "Ba 5s": 0.006, "Ba 6s": 0.046}}, "gap_eV": {"r²SCAN": 1.397, "HSE06": 2.337, "dielectric-dependent hybrid": 2.822, "that hybrid with spin–orbit coupling": 2.824}, "structure_before_relaxing_A": {"symbols": ["O", "O", "O", "O", "O", "O", "O", "O", "O", "O", "O", "O", "Sn", "Sn", "Sn", "Sn", "Ba", "Ba", "Ba", "Ba"], "cell": [[5.896, 0.0, 0.0], [0.0, 5.896, 0.0], [0.0, 0.0, 8.216515]], "positions": [[1.3266, 1.6214, -0.205409], [4.2746, 1.3266, 0.205409], [1.6214, 4.5694, -0.205409], [4.5694, 4.2746, 0.205409], [0.294806, 0.0, 2.054129], [2.653194, 2.948, 2.054129], [1.3266, 1.6214, 4.313666], [4.2746, 1.3266, 3.902849], [1.6214, 4.5694, 4.313666], [4.5694, 4.2746, 3.902849], [-0.294806, 0.0, 6.162386], [3.242806, 2.948, 6.162386], [0.0, 0.0, 0.0], [2.948, 2.948, 0.0], [0.0, 0.0, 4.108257], [2.948, 2.948, 4.108257], [2.948, 0.0, 2.054129], [0.0, 2.948, 2.054129], [2.948, 0.0, 6.162386], [0.0, 2.948, 6.162386]]}, "structure_after_relaxing_A": {"symbols": ["O", "O", "O", "O", "O", "O", "O", "O", "O", "O", "O", "O", "Sn", "Sn", "Sn", "Sn", "Ba", "Ba", "Ba", "Ba"], "cell": [[5.896, 0.0, 0.0], [0.0, 5.896, 0.0], [0.0, 0.0, 8.216237]], "positions": [[1.473873, 1.474136, 8.216022], [4.421873, 1.473864, 0.000215], [1.474127, 4.422136, 8.216022], [4.422127, 4.421864, 0.000215], [6.8e-05, -0.000208, 2.054059], [2.947932, 2.947792, 2.054059], [1.473873, 1.474136, 4.108334], [4.421873, 1.473864, 4.107904], [1.474127, 4.422136, 4.108334], [4.422127, 4.421864, 4.107904], [5.895932, 0.000208, 6.162178], [2.948068, 2.948208, 6.162178], [0.0, 0.0, 0.0], [2.948, 2.948, 0.0], [0.0, 0.0, 4.108119], [2.948, 2.948, 4.108119], [2.947832, 1e-05, 2.054059], [0.000168, 2.94801, 2.054059], [2.948168, -1e-05, 6.162178], [-0.000168, 2.94799, 6.162178]]}}], "superlattice": {"thicknesses_A": {"BaSnO₃": 22.6, "LaSc₀.₅In₀.₅O₃": 26.1}, "atoms_held": [1, 3, 6, 8, 11, 14, 17, 20, 23, 26, 29, 31, 34, 36, 39, 42, 45, 48, 51, 53, 56, 59, 63, 66, 70, 73, 76, 79, 82, 85, 89, 92, 95, 98, 102, 105, 108, 111, 115, 118], "structure_before_relaxing_A": {"symbols": ["O", "O", "O", "O", "O", "O", "O", "O", "O", "O", "O", "O", "O", "O", "O", "O", "O", "O", "O", "O", "O", "O", "O", "O", "O", "O", "O", "O", "O", "O", "O", "O", "O", "Sn", "Sn", "Sn", "Sn", "Sn", "Sn", "Sn", "Sn", "Sn", "Sn", "Sn", "Ba", "Ba", "Ba", "Ba", "Ba", "Ba", "Ba", "Ba", "Ba", "Ba", "Ba", "O", "O", "O", "O", "O", "O", "O", "O", "O", "O", "O", "O", "O", "O", "O", "O", "O", "O", "O", "O", "O", "O", "O", "O", "O", "O", "O", "O", "O", "O", "O", "O", "O", "O", "O", "O", "O", "O", "O", "In", "In", "In", "Sc", "Sc", "Sc", "Sc", "Sc", "Sc", "Sc", "In", "In", "In", "La", "La", "La", "La", "La", "La", "La", "La", "La", "La", "La", "La", "La"], "cell": [[5.896, 0.0, 0.0], [0.0, 5.896, 0.0], [0.021314, 0.0, 48.727723]], "positions": [[1.495186, 1.474136, 48.727508], [1.473873, 1.474136, 8.216022], [1.473873, 1.474136, 16.432259], [4.421873, 1.473864, 8.216452], [4.421873, 1.473864, 16.432689], [1.49544, 4.422136, 48.727508], [1.474127, 4.422136, 8.216022], [1.474127, 4.422136, 16.432259], [4.422127, 4.421864, 8.216452], [4.422127, 4.421864, 16.432689], [5.896068, 5.895792, 2.054059], [5.896068, 5.895792, 10.270296], [5.896068, 5.895792, 18.486533], [2.947932, 2.947792, 2.054059], [2.947932, 2.947792, 10.270296], [2.947932, 2.947792, 18.486533], [1.473873, 1.474136, 4.108334], [1.473873, 1.474136, 12.324571], [1.473873, 1.474136, 20.540808], [4.421873, 1.473864, 4.107904], [4.421873, 1.473864, 12.324141], [4.421873, 1.473864, 20.540378], [1.474127, 4.422136, 4.108334], [1.474127, 4.422136, 12.324571], [1.474127, 4.422136, 20.540808], [4.422127, 4.421864, 4.107904], [4.422127, 4.421864, 12.324141], [4.422127, 4.421864, 20.540378], [5.895932, 0.000208, 6.162178], [5.895932, 0.000208, 14.378415], [2.948068, 2.948208, 6.162178], [2.948068, 2.948208, 14.378415], [2.948068, 2.948208, 22.594652], [-0.0, -0.0, -0.0], [5.896, -0.0, 8.216237], [5.896, -0.0, 16.432474], [2.948, 2.948, 8.216237], [2.948, 2.948, 16.432474], [5.896, -0.0, 4.108119], [5.896, -0.0, 12.324356], [5.896, -0.0, 20.540593], [2.948, 2.948, 4.108119], [2.948, 2.948, 12.324356], [2.948, 2.948, 20.540593], [2.947832, 1e-05, 2.054059], [2.947832, 1e-05, 10.270296], [2.947832, 1e-05, 18.486533], [5.896168, 2.94801, 2.054059], [5.896168, 2.94801, 10.270296], [5.896168, 2.94801, 18.486533], [2.948168, 5.89599, 6.162178], [2.948168, 5.89599, 14.378415], [5.895832, 2.94799, 6.162178], [5.895832, 2.94799, 14.378415], [5.895832, 2.94799, 22.594652], [1.218495, 1.791771, 24.170218], [1.225053, 1.791771, 32.211163], [1.231611, 1.791771, 40.252108], [4.109854, 1.207599, 25.058572], [4.116412, 1.207599, 33.099517], [4.12297, 1.207599, 41.140462], [4.108214, 1.207599, 0.453684], [1.789425, 4.688401, 24.151204], [1.795983, 4.688401, 32.192149], [1.802541, 4.688401, 40.233094], [4.680784, 4.104229, 25.039558], [4.687342, 4.104229, 33.080503], [4.6939, 4.104229, 41.121448], [4.679144, 4.104229, 0.43467], [0.639434, 0.240722, 26.642383], [0.645992, 0.240722, 34.683328], [0.65255, 0.240722, 42.724273], [2.315123, 3.188722, 26.587865], [2.321681, 3.188722, 34.62881], [2.328239, 3.188722, 42.669755], [1.165132, 1.740401, 29.079044], [1.17169, 1.740401, 37.119989], [1.178248, 1.740401, 45.160934], [4.169774, 1.156229, 28.19069], [4.176332, 1.156229, 36.231635], [4.18289, 1.156229, 44.27258], [1.736062, 4.739771, 29.06003], [1.742621, 4.739771, 37.100975], [1.749179, 4.739771, 45.14192], [4.740704, 4.155599, 28.171676], [4.747262, 4.155599, 36.212621], [4.75382, 4.155599, 44.253566], [5.259845, 5.655278, 22.567393], [5.266403, 5.655278, 30.608338], [5.272961, 5.655278, 38.649283], [5.279519, 5.655278, 46.690228], [3.590713, 2.707278, 30.662855], [3.597271, 2.707278, 38.7038], [3.60383, 2.707278, 46.744745], [5.89764, -0.0, 24.604888], [5.904198, -0.0, 32.645833], [5.910756, -0.0, 40.686778], [2.949639, 2.948, 24.604888], [2.956197, 2.948, 32.645833], [2.962755, 2.948, 40.686778], [2.948, 2.948, 0.0], [5.900918, -0.0, 28.62536], [5.907476, -0.0, 36.666305], [5.914034, -0.0, 44.70725], [2.952919, 2.948, 28.62536], [2.959476, 2.948, 36.666305], [2.966034, 2.948, 44.70725], [3.006856, 5.62673, 26.62024], [3.013414, 5.62673, 34.661185], [3.019972, 5.62673, 42.70213], [5.843702, 2.67873, 26.610008], [5.85026, 2.67873, 34.650953], [5.856818, 2.67873, 42.691898], [2.892422, 0.26927, 22.589535], [2.89898, 0.26927, 30.63048], [2.905538, 0.26927, 38.671425], [2.912096, 0.26927, 46.71237], [0.062135, 3.21727, 30.640713], [0.068693, 3.21727, 38.681658], [0.075251, 3.21727, 46.722603]]}, "structure_after_relaxing_A": {"symbols": ["O", "O", "O", "O", "O", "O", "O", "O", "O", "O", "O", "O", "O", "O", "O", "O", "O", "O", "O", "O", "O", "O", "O", "O", "O", "O", "O", "O", "O", "O", "O", "O", "O", "Sn", "Sn", "Sn", "Sn", "Sn", "Sn", "Sn", "Sn", "Sn", "Sn", "Sn", "Ba", "Ba", "Ba", "Ba", "Ba", "Ba", "Ba", "Ba", "Ba", "Ba", "Ba", "O", "O", "O", "O", "O", "O", "O", "O", "O", "O", "O", "O", "O", "O", "O", "O", "O", "O", "O", "O", "O", "O", "O", "O", "O", "O", "O", "O", "O", "O", "O", "O", "O", "O", "O", "O", "O", "O", "O", "In", "In", "In", "Sc", "Sc", "Sc", "Sc", "Sc", "Sc", "Sc", "In", "In", "In", "La", "La", "La", "La", "La", "La", "La", "La", "La", "La", "La", "La", "La"], "cell": [[5.896, 0.0, 0.0], [0.0, 5.896, 0.0], [0.021314, 0.0, 48.727723]], "positions": [[1.32276, 1.587459, 48.348335], [1.473873, 1.474136, 8.216022], [1.472401, 1.474743, 16.387929], [4.421873, 1.473864, 8.216452], [4.423692, 1.480746, 16.492547], [1.589375, 4.58493, 48.352841], [1.474127, 4.422136, 8.216022], [1.467252, 4.41869, 16.371343], [4.422127, 4.421864, 8.216452], [4.419017, 4.422406, 16.482757], [6.09365, 5.905421, 2.036469], [5.896068, 5.895792, 10.270296], [6.052252, 5.875667, 18.486421], [2.782562, 2.949863, 2.06711], [2.947932, 2.947792, 10.270296], [2.772508, 2.969388, 18.491469], [1.49077, 1.443643, 4.188873], [1.473873, 1.474136, 12.324571], [1.505399, 1.442437, 20.731131], [4.438866, 1.472716, 4.035635], [4.421873, 1.473864, 12.324141], [4.407374, 1.461098, 20.331781], [1.451709, 4.400391, 4.18745], [1.474127, 4.422136, 12.324571], [1.554902, 4.51078, 20.775552], [4.418756, 4.429552, 4.033731], [4.422127, 4.421864, 12.324141], [4.433017, 4.419392, 20.377258], [5.842505, -0.003545, 6.166038], [5.895932, 0.000208, 14.378415], [3.001894, 2.94564, 6.157121], [2.948068, 2.948208, 14.378415], [3.22829, 2.746201, 22.529903], [-0.042707, 0.015471, -0.024818], [5.896, 0.0, 8.216237], [5.907275, -0.000821, 16.431824], [2.948, 2.948, 8.216237], [2.931694, 2.951423, 16.432195], [5.913321, -0.00748, 4.105836], [5.896, 0.0, 12.324356], [5.875546, 0.011364, 20.536268], [2.933079, 2.94111, 4.097563], [2.948, 2.948, 12.324356], [2.976991, 2.972782, 20.536744], [2.961474, -0.014914, 2.083275], [2.947832, 1e-05, 10.270296], [2.94632, 0.005432, 18.479872], [5.890129, 2.924904, 2.080094], [5.896168, 2.94801, 10.270296], [5.888348, 2.948781, 18.459801], [2.954608, 5.892028, 6.162354], [2.948168, 5.89599, 14.378415], [5.890641, 2.943876, 6.161589], [5.895832, 2.94799, 14.378415], [5.918081, 3.019955, 22.587768], [1.333869, 1.698452, 24.360865], [1.225053, 1.791771, 32.211163], [1.233594, 1.794585, 40.253609], [4.171839, 1.209629, 24.926245], [4.116412, 1.207599, 33.099517], [4.129568, 1.223753, 41.156832], [4.27014, 1.299277, 0.133572], [1.920617, 4.761095, 24.20564], [1.795983, 4.688401, 32.192149], [1.799718, 4.692297, 40.233881], [4.712452, 4.11981, 25.005111], [4.687342, 4.104229, 33.080503], [4.685605, 4.119704, 41.140088], [4.592353, 4.268603, 0.13049], [0.645397, 0.201984, 26.67577], [0.645992, 0.240722, 34.683328], [0.650419, 0.249273, 42.722732], [2.34749, 3.216672, 26.590412], [2.321681, 3.188722, 34.62881], [2.324208, 3.197599, 42.667156], [1.180586, 1.740065, 29.070007], [1.17169, 1.740401, 37.119989], [1.136432, 1.778939, 45.148704], [4.186437, 1.165798, 28.148852], [4.176332, 1.156229, 36.231635], [4.160165, 1.139402, 44.311607], [1.736251, 4.726556, 29.087272], [1.742621, 4.739771, 37.100975], [1.792959, 4.793506, 45.121238], [4.76182, 4.145051, 28.171473], [4.747262, 4.155599, 36.212621], [4.783617, 4.133556, 44.310791], [5.433057, 5.904991, 22.523376], [5.261472, 5.657926, 30.610632], [5.272961, 5.655278, 38.649283], [5.380495, 5.72532, 46.692731], [3.599483, 2.700345, 30.664113], [3.597271, 2.707278, 38.7038], [3.500008, 2.742504, 46.717523], [5.974897, -0.047082, 24.627027], [5.904198, 0.0, 32.645833], [5.908811, 0.005078, 40.68539], [2.939786, 2.936323, 24.617005], [2.956197, 2.948, 32.645833], [2.960808, 2.954581, 40.68487], [2.997787, 2.985119, 0.013088], [5.907679, -0.010094, 28.628546], [5.907476, 0.0, 36.666305], [5.939383, -0.003675, 44.701939], [2.974082, 2.959136, 28.627119], [2.959476, 2.948, 36.666305], [2.935141, 2.95512, 44.694864], [3.025475, 5.648711, 26.566726], [3.013414, 5.62673, 34.661185], [3.018748, 5.635542, 42.712016], [5.879769, 2.662388, 26.605779], [5.85026, 2.67873, 34.650953], [5.847349, 2.679276, 42.703224], [2.970359, 0.220737, 22.618693], [2.897098, 0.270774, 30.62772], [2.905538, 0.26927, 38.671425], [2.938989, 0.264975, 46.737513], [0.073418, 3.218924, 30.631258], [0.068693, 3.21727, 38.681658], [-0.001854, 3.158041, 46.747158]]}}, "run_times": ["r²SCAN relaxation of a strained layer in the DFT code, 4 runs (20 atoms): 62 to 95 s each on 16 vCPUs (Intel Xeon).", "r²SCAN bands and permittivity of a strained layer in the DFT code, 2 runs (20 atoms): 88 to 131 s each on 16 vCPUs (Intel Xeon).", "r²SCAN, HSE06, dielectric-dependent hybrid and spin–orbit levels of a strained layer in the DFT code, 2 runs (20 atoms): 183 to 282 s each on 16 vCPUs (Intel Xeon).", "r²SCAN relaxation of the superlattice (120 atoms): 197 s on 16 vCPUs (AMD EPYC)."]}